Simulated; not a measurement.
{"fragment": "CCC", "formula": "C3", "face": "Ru(0001)", "about": "Part of a survey of atoms and small clusters of C, B, Si and P, some with N or O, which a precursor or co-reactant might leave in the thermal atomic layer deposition of Ru on itself. The slab was cut from the crystal at rev-vdW-DF2's lattice (a = 2.711, c = 4.276 Å), and is 6.4 Å thick, with its lowest 50% of atoms held. In rev-vdW-DF2's tests of this slab with Cl, CO and an adatom, a finer k-mesh than the energies' moved an energy of adsorption by up to 0.01 eV (0.5%), a wider cell (where the site was the same) by 0.01 eV (0.6%), and more held layers by 0.07 eV (3.3%), where the percentages are of those energies' mean size.", "method": "Plane-wave PAW DFT. rev-vdW-DF2 made the structures and vibrations, from starts that learned potentials proposed, and r²SCAN+rVV10, optB88-vdW and RPBE are single points on those structures. optB88-vdW is close kin to rev-vdW-DF2, so their agreement shows little, and RPBE has no dispersion, so it binds large fragments too weakly. A star marks what is adsorbed. Each fragment is alone in its cell on a clean face, where a film that grows is crowded and rough. Energies are electronic, with no zero-point energy unless they say so. The slab is Ru64, with its lowest 32 atoms held, in a cell of 1.02 nm² by 22.5 Å, with a dipole correction. Its k-mesh is 2×2 shifted for structures and 3×3 shifted for energies, which are extrapolated from a Gaussian smearing of 0.2 eV. Each energy had a search for lower electronic states. rev-vdW-DF2's also tested for a magnet, and the other methods have spin only where it found one. Free molecules and solids were relaxed in rev-vdW-DF2 too, in cells and meshes of their own, and each method has one cutoff for them and the slab. Atoms count as bonded within 1.22 times the sum of their covalent radii plus 0.1 Å, and hollows of different stacking aren't told apart. Wavenumbers are with the slab held still, so by the reduced mass the stretch of a bond to one of its atoms is too low, by up to about half where that atom is much the lighter.", "search": "The learned potential PET-MAD relaxed 112 starts, which were made by docking it at random sites. It then tried 64 changes to the lowest. Another learned potential relaxed 144 more starts. DFT relaxed 3 of the proposed structures.", "known_errors": ["Against 9 binding energies of H, O and small molecules on Ru, Rh and Ir, derived from measurements, the mean absolute error was 0.33 eV (29% of the mean size) in rev-vdW-DF2, 0.49 (43%) in r²SCAN+rVV10, 0.33 (29%) in optB88-vdW and 0.29 (25%) in RPBE. In rev-vdW-DF2, all of them were too strong. RPBE's error is mostly that of NH₃ and two alkanes, which it binds too weakly or not at all. In rev-vdW-DF2, 7 differences between them of over 0.2 eV (0.61 on average) were 25% off, and 100% had the right sign. So rev-vdW-DF2 missed our pass mark (0.2 eV and 25%, with differences under 50% off and 85% right in sign). Trends between faces are barely tested. No measured case had a halogen, a precursor or a large ligand, or was on Mo or a compound.", "No measured case had B, Si, P, a bare cluster or a C–C scission, and the error in an energy of formation grows with each atom.", "A random 75 early fragments were searched again, about three times as hard and from another seed. In rev-vdW-DF2 that found a state over 0.1 eV lower (3% of a mean formation energy) in 6 of them, by at most 0.8 eV. The larger ones among them had had about 50 to 65 starts on PET-MAD, where later ones have 112."], "formation_energy_eV": {"reaction": "3 CH4(g) → CCC* + 6 H2(g)", "rev-vdW-DF2": 4.31, "r²SCAN+rVV10": 4.67, "optB88-vdW": 4.45, "RPBE": 5.29, "range": "0.98 eV, 21% of their mean size (0.36 eV without RPBE)", "signs": "agree"}, "formation_energy_per_atom_eV": {"rev-vdW-DF2": 1.44, "r²SCAN+rVV10": 1.56, "optB88-vdW": 1.48, "RPBE": 1.76}, "in_rev-vdW-DF2": {"bonded": "C to 3 Ru (×2); C to 1 Ru", "bonds_to_the_slab_Å": {"C1–Ru(s)": [2.06, 2.07, 2.14], "C2–Ru(s)": [2.11], "C3–Ru(s)": [2.06, 2.07, 2.14]}, "own_bonds_Å": {"C1–C2": 1.38, "C2–C3": 1.38}, "bader_charge_e": -1.07, "bader_charges_e": {"C1": -0.39, "C2": -0.29, "C3": -0.39}, "work_function_eV": {"clean": 5.3, "with_it": 5.36}, "d_band_centre_of_the_bonded_atoms_when_clean_eV": -1.46, "largest_move_of_a_slab_atom_Å": 0.13, "wavenumbers_cm-1": "234 287 381 410 457 477 507 1041 1403", "poses_and_their_eV_above_it_on_the_structures_mesh": [["C to 3 Ru (×2); C to 1 Ru", 0.0], ["C to 3 Ru (×2); C to 1 Ru", 0.47]], "structure_Å": "C1 0.00 0.00 1.36; C2 0.77 1.07 1.77; C3 1.31 2.27 1.36; Ru(s) -1.43 -0.81 0.12; Ru(s) 1.37 -0.86 0.07; Ru(s) -0.12 1.58 -0.08; Ru(s) 2.73 1.51 0.07; Ru(s) 1.29 3.91 0.12"}, "run_times": ["a search for a fragment's poses with the learned potential PET-MAD (67 atoms): 247 s on 16 vCPUs (AMD EPYC).", "relaxations with a learned potential, and not DFT (67 atoms): 12 s on one shared H100.", "rev-vdW-DF2 relaxation of a slab, 4 runs (64 to 67 atoms): 29 to 79 s each on 16 vCPUs (AMD EPYC).", "rev-vdW-DF2 single point on a slab, with a search for lower electronic states, 3 runs (64 to 67 atoms): 16 to 513 s each on 16 vCPUs (AMD EPYC, Intel Xeon).", "r²SCAN+rVV10 single point on a slab, with a search for lower electronic states, 2 runs (64 to 67 atoms): 115 to 130 s each on 16 vCPUs (AMD EPYC).", "optB88-vdW single point on a slab, with a search for lower electronic states, 2 runs (64 to 67 atoms): 32 to 73 s each on 16 vCPUs (AMD EPYC, Intel Xeon).", "RPBE single point on a slab, with a search for lower electronic states, 2 runs (64 to 67 atoms): 24 to 38 s each on 16 vCPUs (AMD EPYC).", "rev-vdW-DF2 force constants of an adsorbate by finite differences in the DFT code (67 atoms): 266 s on 16 vCPUs (AMD EPYC)."]}